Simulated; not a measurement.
{"formula": "IrMoO6", "space_group": "P2_1/c", "property": "lattice thermal conductivity", "of": {"temperature_K": 300}, "method": {"name": "harmonic phonons by finite displacements in r²SCAN", "program": "Our DFT code for the forces and phonopy 4.13 for the interpolation, with our own scripts for the force constants and sums", "known_error": "In our tests of r²SCAN, 11 of 136 crystals with a measured structure had an imaginary mode, and in 7 crystals whose lowest mode was at 20i to 73i cm⁻¹, VASP's lay within 9 cm⁻¹ of it."}, "notes": ["The electrons are smeared by 0.15 eV, which weakens any anomaly that comes from the Fermi surface.", "The k-points can move a metal's low modes far: in our tests a denser mesh raised one by half in one metal, and made a large imaginary one real in another.", "The spectrum is that of this magnetic state, and weak moments that the real metal lacks could hide an instability.", "The values leave out spin–orbit coupling.", "The remaining notes are on the crystal's structure and ground state.", "Without a U, r²SCAN can turn an insulating oxide or halide with moments into a metal.", "The magnetic orders were compared without spin–orbit coupling, which is strong on Ir, and can change which is lowest.", "r²SCAN can give a metal moments that are too large, or that the real one lacks, and can choose the wrong order."], "caution": "Some of these results are doubtful; see the notes after them.", "values": {"conductivity_W_per_m_K": null}, "structure": {"cell": {"a": 5.203, "b": 5.255, "c": 9.076, "beta": 124.97}, "sites": [["Ir", "2a", 0, 0, 0], ["Mo", "2d", 0.5, 0, 0.5], ["O", "4e", 0.1799, 0.2101, 0.472], ["O", "4e", 0.2625, 0.709, 0.4718], ["O", "4e", 0.3053, 0.0081, 0.2494]], "relaxed_in": "r²SCAN", "starting_structure": "a calculated one from the Alexandria database"}, "ground_state": {"method": "r²SCAN", "program": "our DFT code", "energy_above_hull_meV_per_atom": 123, "magnetic_order": "antiferromagnetic"}, "notes_on_the_results": {"notes": ["No conductivity was calculated, since the Boltzmann equation needs every phonon to be real.", "The imaginary modes weren't calculated again with more k-points, although too few can make one where the bands are steep.", "There are imaginary modes at 2 of the 8 wavevectors that were calculated. The lowest calculated mode is 57i cm⁻¹ at Γ. It has 51% of its kinetic energy on Ir and 48% on Mo. Mo moves furthest. So in r²SCAN the crystal would distort at 0 K, but that functional can invent such a mode in a magnetic metal. In our test it gave a stable ferromagnet (hcp Co) a mode of about 250i cm⁻¹ in two codes, where PBEsol has a real one at 266 cm⁻¹.", "The remaining notes are on the crystal's structure and ground state.", "Spin–orbit coupling takes the ground state's density of states at the Fermi level from 0.15 to 0.21 per eV per atom."]}, "run_times": {"this_property": ["Our DFT code, r²SCAN single point, 118 runs (spin-polarised): from 17 s (16 atoms, 192 k-points) to 1.8 min (32 atoms, 96 k-points) on 16 vCPUs (AMD EPYC), summing to 2.0 h.", "phonopy, phonon spectrum and thermal properties from given force constants (16 atoms): 2 s on 4 vCPUs (AMD EPYC).", "phonopy, phonon density of states from given force constants (16 atoms): 2 s on 4 vCPUs (AMD EPYC).", "Together these used 32 vCPU-hours."]}}